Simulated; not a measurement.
{"formula": "TeS2", "space_group": "C2", "property": "refractive index and optical absorption", "method": {"name": "r²SCAN+rVV10 by independent particles, moved to HSE06's gap, without excitons, local fields, phonons or spin–orbit coupling", "program": "dft", "known_error": "In our tests on 54 crystals with direct gaps over 1.2 eV, it missed the refractive index measured below the gap by 3% on average, while Abbe numbers were about a quarter too high, and absorption near the edge was often only half the measured."}, "notes": ["Local fields would lower the index and the absorption most for light polarised perpendicular to its chains. If p, d or f levels of Te form a band edge, spin–orbit coupling mixes them, which can shrink the spread between polarisations.", "The onsets share the error of HSE06's gap. In our tests on 150 semiconductors to which it gave 1 to 4 eV, HSE06 missed the measured gap by 0.3 eV on average, and was up to about 1 eV too narrow in ionic ones.", "Coordinates of k are in the reciprocal axes of the conventional cell.", "The remaining notes are on the crystal's structure and ground state.", "The gap in r²SCAN+rVV10 is typically 20 to 30% too narrow, by our tests."], "caution": "Some of these results are doubtful; see the notes after them.", "values": {"refractive_index_at_long_wavelengths": 2.97, "electronic_permittivity": 8.8, "refractive_index_at_589_nm": 3.52, "refractive_index_at_589_nm_by_polarisation": {"at 5° from a": 2.99, "along b": 3.53, "nearly perpendicular to the ab plane": 3.98}, "birefringence_at_long_wavelengths": 0.753, "birefringence_at_589_nm": 0.992, "abbe_number": null, "onset_of_direct_absorption_at_1_per_μm_eV": 2.23, "onset_above_band_gap_eV": 0.37, "onset_of_direct_absorption_at_10_per_μm_eV": 2.39, "direct_absorption_at_589_nm_per_μm": 0, "efficiency_of_an_ideal_solar_cell_0.5_μm_thick_by_direct_absorption_percent": 14.2}, "structure": {"cell": {"a": 7.885, "b": 4.171, "c": 4.919, "beta": 89.94}, "sites": [["Te", "2a", 0, 0, 0], ["S", "4c", 0.097, 0.6262, 0.6438]], "relaxed_in": "r²SCAN+rVV10", "starting_structure": "a guess, made by putting other elements into another crystal's structure, and relaxing or resizing it with learned potentials"}, "ground_state": {"method": "r²SCAN+rVV10", "program": "dft", "energy_above_hull_meV_per_atom": 52, "magnetic_order": "none"}, "notes_on_the_results": {"notes": ["Every transition is moved up by 0.56 eV, which makes the least direct gap 2.23 eV, as in HSE06. The band gap in HSE06 is 1.86 eV, and without phonons nothing is absorbed between the two.", "The transition across r²SCAN+rVV10's least direct gap, at a point near k = (0.9, 0.37, 0.48), is allowed: its Kane energy 2|p|²/m is 1.24 eV, as a mean over polarisations.", "Some polarisation reaches 1 per μm at 2.23 eV, and at 2.41 eV all of them do, a spread of 0.18 eV. The first polarisation lies along b and the last at 25° from a, 90° apart.", "Up to 9 eV, the mean ε₂, smoothed, has peaks of 16 at 4.2 eV and 6.4 at 8.6 eV.", "The mean index rises by 0.5272 from 656 to 486 nm, for an Abbe number of 4.8, which doesn't count, since the crystal absorbs at or near those wavelengths.", "Sunlight (AM1.5G) offers 17.9 mA/cm² above the band gap of 1.86 eV, of which a film 500 nm thick on a mirror, with no reflection at its front, absorbs 10.0 by direct transitions. With only the radiative loss of a perfect absorber with that gap, a film's efficiency would be 14.2%. With so indirect a gap a real film also absorbs with a phonon's help, as silicon does, and could be far more efficient.", "Spin–orbit coupling, which is left out, narrows the least direct gap by 0.07 eV, and may move the onsets by as much."]}, "run_times": {"this_property": ["HSE06 single point with band energies (3 atoms, 243 k-points, bands at 9 k-points): 16 s on 16 vCPUs (AMD EPYC).", "r²SCAN+rVV10 single point with independent-particle optics, 2 runs (3 atoms, 240 k-points): 9 s (1 k-point for the optics, 7 empty bands) and 46 s (16 empty bands) on 4 vCPUs (AMD EPYC).", "Together these used 7.9 vCPU-minutes."]}}